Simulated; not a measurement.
{"formula": "Pt3Bi4", "space_group": "C2/m", "property": "electric field gradients and quadrupole couplings", "method": {"name": "r²SCAN+rVV10", "program": "dft", "known_error": "These runs use's own PAW data, which differ from the ground state's."}, "notes": ["Spin–orbit coupling is left out, which can move the gradients at and beside Pt and Bi. In our tests it moved some heavy elements' by next to nothing, and Bi's in Bi₂Se₃ by over half."], "values": {"sites": {"Pt1": {"Vzz_1e21_V_per_m2": -9.87, "asymmetry": 0.32}, "Pt2": {"Vzz_1e21_V_per_m2": -4.75, "asymmetry": 0.07}, "Bi1": {"Vzz_1e21_V_per_m2": 8.69, "asymmetry": 0.78, "Vzz_axis": "at 76° to its shortest bond (to Pt)", "isotope": "209Bi", "quadrupole_coupling_size_MHz": 88.6, "highest_NQR_line_MHz": 14.0}, "Bi2": {"Vzz_1e21_V_per_m2": 14.7, "asymmetry": 0.7, "Vzz_axis": "at 90° to its shortest bond (to Pt)", "isotope": "209Bi", "quadrupole_coupling_size_MHz": 149, "highest_NQR_line_MHz": 23.9}}}, "structure": {"cell": {"a": 13.201, "b": 4.23, "c": 7.193, "beta": 121.24}, "sites": [["Pt", "2a", 0, 0, 0], ["Pt", "4i", 0.2551, 0, 0.2711], ["Bi", "4i", 0.1188, 0, 0.4652], ["Bi", "4i", 0.3696, 0, 0.0344]], "relaxed_in": "r²SCAN+rVV10", "starting_structure": "a calculated one from the Alexandria database"}, "ground_state": {"method": "r²SCAN+rVV10", "program": "dft", "energy_above_hull_meV_per_atom": 25, "magnetic_order": "none"}, "notes_on_the_results": {"notes": ["The gradients are for atoms at rest. Vzz is the tensor's principal value of largest size. A coupling is the size of eQVzz/h, for the isotope's tabulated quadrupole moment Q (Stone, IAEA, INDC(NDS)-0833, 2021, and for Bi arXiv:2503.19488). A site's number counts its element's sites in the structure's order.", "By Löwdin's projections in the DFT code, Bi1's p orbital along the axis of Vzz holds 1.02 electrons, and the two across it 1.06 each on average; Bi2's p orbital along the axis of Vzz holds 1.00 electrons, and the two across it 1.06 each on average. These counts move charge from anions to cations, so they compare only between sites with like neighbours, and to about 0.03 electron. In our tests an imbalance of under 0.2 electron followed the gradient poorly.", "The gradient at Pt1 and Pt2 is what is left of large parts that cancel.", "At Pt1 and Pt2, a coarser mesh of k-points may change the gradient by up to a quarter, or by 0.04 × 10²¹ V/m² where it is small.", "We haven't compared a gradient at Pt1 and Pt2 with measurement, so the known error doesn't cover it."]}, "run_times": {"this_property": ["r²SCAN+rVV10 single point with electric field gradients (7 atoms, 2,400 k-points): 37 s on 16 vCPUs (Intel Xeon).", "r²SCAN+rVV10 single point with electric field gradients on a coarser k-mesh as a check (7 atoms, 1,152 k-points): 2.2 min on 4 vCPUs (Intel Xeon).", "r²SCAN+rVV10 single point (7 atoms, 540 k-points): 13 s on 16 vCPUs (AMD EPYC).", "Together these used 22 vCPU-minutes."]}}